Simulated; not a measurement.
{"series": "Capture at the levels of C_O–C_O in α-quartz SiO₂", "what_changes": "the charge", "about": "These values are gathered from the members' own records, and the series may have further members that aren't given here. A pair of members is compared in the methods that have both. The methods disagree on it if two put it in opposite orders, each by more than any stated margin, and it's otherwise too close to tell if one is within that margin. Signs are counted likewise. A percentage is null where the mean size is within the margin. Agreement between methods doesn't show that they're right.", "quantities": [{"quantity": "the level above the valence band, in eV", "methods_and_checks": ["DFT, in supercells of 120 to 224 sites, with the screened hybrid HSE06, r²SCAN with 1/ε∞ of exact exchange (DD-r²SCAN), the middle-range hybrid HISS and plain r²SCAN. Each has its own band edges and its own curves, along the line between the two charges' minima. A small v is a vacancy. HSE06's levels passed their lab check, missing 55 measured ones, mostly in Si, Ge and GaN, by 0.13 eV on average (10% of the gap), while HISS's and r²SCAN's failed it. HSE06's differences within a host missed by 0.14 eV, nearly their own mean size, its only three in oxides were about 0.4 eV too shallow, and no gate oxide or silicon nitride was checked."], "members": [{"member": "(+2/+1)", "note": "+1 is never the stable charge. Its own record has further notes. In C_O–C_O(+1), C has left its site."}, {"member": "(0/-1)", "note": "Its own record has further notes. In C_O–C_O(0), C has left its site. In C_O–C_O(-1), C has left its site.", "HSE06": 5.92, "DD-r²SCAN": 7.59, "HISS": 6.64, "r²SCAN": 5.0}]}, {"quantity": "the mean of the two charges' relaxation energies, in eV", "methods_and_checks": ["DFT, in supercells of 120 to 224 sites, with the screened hybrid HSE06, r²SCAN with 1/ε∞ of exact exchange (DD-r²SCAN), the middle-range hybrid HISS and plain r²SCAN. Each has its own band edges and its own curves, along the line between the two charges' minima. A small v is a vacancy. These missed their lab check: 20 in HSE06, mostly in GaN, were too large by 0.17 eV on average (53% of their mean), as an offset and not a factor, though changes within a host were good to 28%."], "members": [{"member": "(+2/+1)", "note": "+1 is never the stable charge. Its own record has further notes. In C_O–C_O(+1), C has left its site."}, {"member": "(0/-1)", "note": "Its own record has further notes. In C_O–C_O(0), C has left its site. In C_O–C_O(-1), C has left its site.", "HSE06": 1.2, "DD-r²SCAN": 1.27, "HISS": 1.26, "r²SCAN": 1.17}]}]}